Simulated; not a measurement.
{"formula": "YBi2Cu2O4Se2", "space_group": "I4/mmm", "property": "Bader charges", "method": {"name": "r²SCAN, with Bader's analysis of the density", "program": "our DFT code", "known_error": "In our tests on over 100 crystals, our DFT code's and VASP's mean charges of an element differed by 0.01 e in the median, and by about 0.3 e at most, in perchlorates, where our DFT code's match a calculation with all the electrons."}, "notes": ["A Bader charge is not an oxidation state: in a salt it's usually smaller, and in an alloy it also counts how the atoms share the space.", "Our own script averages the atoms' charges, and gives any maximum of the density on a bond between two like atoms of a non-metal or metalloid to those atoms.", "Electrons between the atoms, as in an electride, count as an atom's unless the density has a maximum there.", "The values leave out spin–orbit coupling."], "structure": {"cell": {"a": 3.865, "c": 24.866}, "sites": [["Y", "2a", 0, 0, 0], ["Bi", "4e", 0, 0, 0.3998], ["Cu", "4d", 0, 0.5, 0.25], ["O", "8g", 0, 0.5, 0.0555], ["Se", "4e", 0, 0, 0.1896]], "relaxed_in": "r²SCAN", "starting_structure": "a measured one from the Crystallography Open Database"}, "values": {"mean_charges_e": {"Y": 2.29, "Bi": 1.83, "Cu": 0.43, "O": -1.32, "Se": -0.76}, "mean_basin_volumes_Å3": {"Y": 12.0, "Bi": 20.4, "Cu": 12.9, "O": 13.4, "Se": 26.7}}, "ground_state": {"method": "r²SCAN", "program": "our DFT code", "energy_above_hull_meV_per_atom": 0, "magnetic_order": "none"}, "notes_on_the_results": {"notes": ["The remaining notes are on the crystal's structure and ground state.", "The ground state's Fermi level lies about 0.4 eV below a gap of about 0.5 eV, with 1 hole between them for every 11 atoms."]}, "run_times": {"this_property": ["Our DFT code, r²SCAN single point with Bader charges (11 atoms, 484 k-points): 32 s on 4 vCPUs (AMD EPYC)."]}}